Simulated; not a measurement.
{"formula": "GdNi2B2C", "space_group": "I4/mmm", "property": "magnetic moments under pressure", "method": {"name": "r²SCAN, from cells of slightly less and more volume with the shape and atoms relaxed, at 0 K", "program": "dft", "known_error": "In our tests of r²SCAN on three strongly magnetic metals, the net moment's fall with pressure was within 12% of the measured one in two of them, but three times too small in YFe₂, and in 29 crystals whose d ln m/d ln V was 1 or more, another meta-GGA found no magnetic order in half, and typically differed by a factor of two in the rest."}, "notes": ["The remaining notes are on the crystal's structure and ground state.", "r²SCAN can choose the wrong magnetic order in a metal."], "caution": "The crystal's structure or ground state is in some doubt; see the notes after the results.", "values": {"log_moment_slope_with_log_volume": 0.09, "hydrostatic_bulk_modulus_GPa": 190}, "structure": {"cell": {"a": 3.566, "c": 10.261}, "sites": [["Gd", "2a", 0, 0, 0], ["Ni", "4d", 0, 0.5, 0.25], ["B", "4e", 0, 0, 0.3544], ["C", "2b", 0, 0, 0.5]], "relaxed_in": "r²SCAN", "starting_structure": "a calculated one from the Materials Project"}, "ground_state": {"method": "r²SCAN", "program": "dft", "energy_above_hull_meV_per_atom": 0, "magnetic_order": "ferromagnetic", "kind_of_order_is_decided_in_this_method": false}, "notes_on_the_results": {"notes": ["With 2% less and more volume (steps of 0.02 in ln V), and the shape and atoms relaxed, in the same magnetic order, the pressure changes by +3.96 and −3.63 GPa, which is a bulk modulus of 190 GPa. Each 1% of volume changes a by 0.31% and c by 0.38%.", "The integral of the spin density's size, which is 1.24 μB per atom, changes by −0.19% when squeezed and by +0.18% when stretched, so d ln m/d ln V is 0.09. The net moment changes by −0.019 and +0.018 μB per formula unit.", "The remaining notes are on the crystal's structure and ground state.", "The magnetic order is undecided, since the lowest states are too close to rank with confidence."]}, "run_times": {"this_property": ["r²SCAN relaxation in a fixed cell, 7 runs (6 atoms, 1,600 k-points, spin-polarised): from 10 s (1 step) to 14 s (2 steps) on 16 vCPUs (AMD EPYC), summing to 87 s."]}}